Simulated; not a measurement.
{"series": "Ions by the loss of C4H6 from Co(C4H6)X, in the gas", "what_changes": "the ligand X", "about": "These values are gathered from the members' own records, and the series may have further members that aren't given here. A pair of members is compared in the methods that have both. The methods disagree on it if two put it in opposite orders, each by more than any stated margin, and it's otherwise too close to tell if one is within that margin. Signs are counted likewise. A percentage is null where the mean size is within the margin. Agreement between methods doesn't show that they're right.", "quantities": [{"quantity": "the threshold at 0 K of dissociative ionisation, in eV", "methods_and_checks": ["A threshold is the least energy that an electron has to bring for the parts at rest, with no barrier or resonance calculated, and a negative one means that the step gives out energy. Single points in PySCF, in a triple-zeta basis with diffuse functions (quadruple zeta for CCSD(T)), on ωB97X-D3(BJ) structures, with a shared spin–orbit shift and, unless the value is vertical, zero-point energy. A member may never have been made. Each ion has the lowest form that any start reached. Other isomers weren't searched for, and may lie lower. The check that follows covers only the members that are marked as within it. On 16 measured thresholds of dissociative ionisation (of halomethanes, three hydrides and three carbonyls), ωB97M-V is off by a mean of 0.25 eV (2.1%), which passes the limit of 3% that was set beforehand, as do its trends."], "members": [{"member": "e⁻ + CoCp(C4H6) → CoCp⁺ + 1,3-C4H6 + 2 e⁻ (X = Cp)", "ωB97M-V": 8.89, "PBE0-D3(BJ)": 8.96, "r²SCAN-D4": 9.87, "B2GP-PLYP-D3(BJ)": 10.4}, {"member": "e⁻ + Co(MeCp)(C4H6) → Co(MeCp)⁺ + 1,3-C4H6 + 2 e⁻ (X = MeCp, methylcyclopentadienyl)", "note": "The double hybrid lies 0.62 eV outside the other functionals' range for this value. Either side may be wrong, as where one determinant describes a species badly.", "ωB97M-V": 8.83, "PBE0-D3(BJ)": 8.88, "r²SCAN-D4": 9.76, "B2GP-PLYP-D3(BJ)": 10.37}, {"member": "e⁻ + Co(acac)(C4H6) → Co(acac)⁺ + 1,3-C4H6 + 2 e⁻ (X = acac, acetylacetonato)", "note": "In ωB97M-V, Co(acac)(C4H6) is a mixture of spins (⟨S²⟩ is 2.17, against 2.00 for a pure triplet), and no energy is corrected for that.", "ωB97M-V": 8.5, "PBE0-D3(BJ)": 8.54, "r²SCAN-D4": 9.03, "B2GP-PLYP-D3(BJ)": 8.2}], "agreement": {"margin": 0.05, "all methods": {"on_each_member's_sign": {"agree": 3, "disagree": 0}, "on_each_pair's_order": {"agree": 2, "disagree": 0, "too_close_to_tell": 1}}, "PBE0-D3(BJ) against ωB97M-V": {"on_each_member's_sign": {"agree": 3, "disagree": 0}, "on_each_pair's_order": {"agree": 3, "disagree": 0}, "mean_difference": 0.0533, "mean_absolute_difference_as_percent_of_the_mean_size": 0.6, "mean_absolute_difference_in_changes_between_members_as_percent_of_their_mean_size": 7.7}, "r²SCAN-D4 against ωB97M-V": {"on_each_member's_sign": {"agree": 3, "disagree": 0}, "on_each_pair's_order": {"agree": 3, "disagree": 0}, "mean_difference": 0.813, "mean_absolute_difference_as_percent_of_the_mean_size": 9.3, "mean_absolute_difference_in_changes_between_members_as_percent_of_their_mean_size": 115.4}, "B2GP-PLYP-D3(BJ) against ωB97M-V": {"on_each_member's_sign": {"agree": 3, "disagree": 0}, "on_each_pair's_order": {"agree": 2, "disagree": 0, "too_close_to_tell": 1}, "mean_difference": 0.917, "mean_absolute_difference_as_percent_of_the_mean_size": 12.8, "mean_absolute_difference_in_changes_between_members_as_percent_of_their_mean_size": 471.8}}}, {"quantity": "the threshold at 0 K of dissociative attachment, with the electron on what remains, in eV", "methods_and_checks": ["A threshold is the least energy that an electron has to bring for the parts at rest, with no barrier or resonance calculated, and a negative one means that the step gives out energy. Single points in PySCF, in a triple-zeta basis with diffuse functions (quadruple zeta for CCSD(T)), on ωB97X-D3(BJ) structures, with a shared spin–orbit shift and, unless the value is vertical, zero-point energy. A member may never have been made. Each ion has the lowest form that any start reached. Other isomers weren't searched for, and may lie lower. Thresholds of attachment aren't checked against measurements."], "members": [{"member": "e⁻ + CoCp(C4H6) → CoCp⁻ + 1,3-C4H6 (X = Cp)", "note": "CoCp⁻ keeps 1 imaginary mode, of up to 175i cm⁻¹, which pushing the atoms that way didn't remove.", "ωB97M-V": 1.5, "PBE0-D3(BJ)": 1.52, "r²SCAN-D4": 2.14, "B2GP-PLYP-D3(BJ)": 2.57}, {"member": "e⁻ + Co(MeCp)(C4H6) → Co(MeCp)⁻ + 1,3-C4H6 (X = MeCp, methylcyclopentadienyl)", "ωB97M-V": 1.64, "PBE0-D3(BJ)": 1.66, "r²SCAN-D4": 2.27, "B2GP-PLYP-D3(BJ)": 2.73}, {"member": "e⁻ + Co(acac)(C4H6) → Co(acac)⁻ + 1,3-C4H6 (X = acac, acetylacetonato)", "note": "In ωB97M-V, Co(acac)(C4H6) is a mixture of spins (⟨S²⟩ is 2.17, against 2.00 for a pure triplet), and no energy is corrected for that.", "ωB97M-V": 1.57, "PBE0-D3(BJ)": 1.63, "r²SCAN-D4": 1.83, "B2GP-PLYP-D3(BJ)": 1.44}], "agreement": {"margin": 0.05, "all methods": {"on_each_member's_sign": {"agree": 3, "disagree": 0}, "on_each_pair's_order": {"agree": 1, "disagree": 1, "too_close_to_tell": 1}}, "PBE0-D3(BJ) against ωB97M-V": {"on_each_member's_sign": {"agree": 3, "disagree": 0}, "on_each_pair's_order": {"agree": 2, "disagree": 0, "too_close_to_tell": 1}, "mean_difference": 0.0333, "mean_absolute_difference_as_percent_of_the_mean_size": 2.1, "mean_absolute_difference_in_changes_between_members_as_percent_of_their_mean_size": 28.6}, "r²SCAN-D4 against ωB97M-V": {"on_each_member's_sign": {"agree": 3, "disagree": 0}, "on_each_pair's_order": {"agree": 2, "disagree": 1}, "mean_difference": 0.51, "mean_absolute_difference_as_percent_of_the_mean_size": 32.5, "mean_absolute_difference_in_changes_between_members_as_percent_of_their_mean_size": 271.4}, "B2GP-PLYP-D3(BJ) against ωB97M-V": {"on_each_member's_sign": {"agree": 3, "disagree": 0}, "on_each_pair's_order": {"agree": 2, "disagree": 1}, "mean_difference": 0.677, "mean_absolute_difference_as_percent_of_the_mean_size": 48.6, "mean_absolute_difference_in_changes_between_members_as_percent_of_their_mean_size": 871.4}}}]}